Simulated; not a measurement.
{"what": "The least recoil energy that knocks H off a surface, as in sputtering and in the ion step of plasma atomic layer etching", "surface": "β-Si₃N₄(0001) with 6.0 F and 6.0 NH per nm²", "kick": "It's given to the H atom, along the outward normal.", "series": "Other records change the material, its ending, the modifier, its coverage, the kicked atoms or the angle.", "method": "Born–Oppenheimer molecular dynamics in plane-wave PAW DFT, with r²SCAN in VASP, a cutoff of 400 eV and no dipole correction. It has Γ alone, Gaussian smearing of 0.08 eV, whose free energy it follows, and the PAW files F, H, N and Si.", "search": "The kicked atoms are given one common velocity, and the rest start still, at 0 K. Velocity Verlet moves them on VASP's forces, with no thermostat and a time step that keeps each move under about 0.1 Å. As bonds stretch, the electrons are solved again from spin-polarised starts, and a lower state is taken. A trial near the threshold then goes back to about where that state became the lower. The energy that it still gains is added to the outward motion of the kicked atoms and their ligands. A trial ends once the leading atom has turned back, or has come clear, with whatever it carries, by 2.5 Å more than the covalent radii's sum and at least 4 Å, or by 0.8 Å less once it's over the whole slab and pulled by under 0.2 eV/Å. One that does neither in 1.6 ps or 700 steps, or that nears the slab's next image, counts as not leaving. One that is clear counts as leaving if it has energy to spare. That is its kinetic energy along the normal, less the binding that remains and the numerical drift of the total energy, of which a hot molecule, or one with atoms that weren't kicked, is charged only its rise's share. The binding comes from the slab and the fragment calculated apart, each neutral and as it stands. Kicks are tried until one that takes it off and one that doesn't lie within 6%. That assumes that a stronger kick never does less, which can fail where the atom runs into others or can take them with it. Where that seemed likely, a weaker kick was tried too.", "limits": "This is one site and one direction, and counts only the first flight. What leaves is taken to be neutral, and the electrons stay in their lowest state that was found. Their total spin is free to change, which a real flight may be too quick for, and would then cost more. There are no vibrations, which would spread the threshold, and no spin–orbit coupling, which would lower it for a heavy open-shell atom. It isn't the ion energy at which sputtering begins, since an ion passes on only part of its energy, and that has to be turned outwards.", "check_against_measurements": "Three thresholds in r²SCAN were checked against electron-beam damage. A threshold's largest part is the energy to free an atom, which was checked by 24 elements' cohesive energies, without zero-point or spin–orbit terms. In r²SCAN those are a mean of 0.36 eV (6%) off, and the differences between elements 0.51 eV (25%), of which 94% have the right sign. The three thresholds meet the marks that were set beforehand, and those differences miss theirs, of 20%. Neither check has a surface of this sort, so it's unchecked.", "slab": "F₉H₂₇N₆₀Si₄₅, over 150 Å². The slab was cut from the bulk crystal, with five atomic planes. Its lowest layers are held at the bulk's places, and their cut bonds are capped with H. Its top was annealed with the learned potential PET-MAD-S 1.6, and r²SCAN+rVV10 then chose among several forms. The crystal's own narrow channels run straight through the slab, to its held back. Its lowest empty level lies at its back. Its lattice is r²SCAN+rVV10's, from our DFT code. Its free atoms were relaxed in r²SCAN in VASP, to a largest force of 0.04 eV/Å.", "threshold_in_r²SCAN": {"eV": 5.31, "between_eV": [5.171, 5.455], "found": "as the middle of those two kicks, to within 2.7%", "the_H_leaves_just_above_it_as": "H", "ratio_to_the_frozen_removal_energy": 1.06}, "the_kicked_atoms": {"about": "In r²SCAN, before the kick. Bonds are judged by distance, up to 1.25 times the covalent radii's sum, but none is counted between a compound's cations, and only one for an H on a non-metal. Bader's charges scatter by about 0.1 e between like atoms.", "kicked_mass_Da": 1.0, "depth_of_the_H_under_the_highest_atom_Å": 0.45, "bonds_to_the_rest_Å": {"H–N": [1.02]}, "Bader_charges_e": {"the_kicked_H": 0.48, "mean_of_the_atoms_that_hold_it": {"N": -1.99}}, "the_slab's_gap_on_these_k_points_eV": 4.95}, "frozen_removal_energy": {"about": "The energy to take the kicked atoms far away with every atom frozen, theirs and the slab's, as single points on the r²SCAN structure. The slab and the free atoms are each neutral, and each the lowest that a few starting spins led to. The other methods start from r²SCAN's electronic states, and only rVV10 has long-range dispersion. Nothing relaxes, so it's more than a desorption energy.", "eV": {"r²SCAN": 5.02, "r²SCAN+rVV10": 5.05, "PBEsol": 5.14, "RPBE": 4.76, "HSE06": 5.13}, "the_methods": "agree that it costs energy", "spread_eV": 0.38, "spread_%_of_r²SCAN's": 7.7, "moments_in_r²SCAN_μB": {"free H": 1, "the slab that is left": 1.0}}, "trials_in_r²SCAN": [{"kick_eV": 5.171, "outcome": "the H turned back", "after_fs": 18, "steps_calculated": 27, "highest_rise_Å": 1.42, "gained_by_changes_of_spin_state_eV": 0.02, "drift_of_the_total_energy_%_of_the_kick": 0.4}, {"kick_eV": 5.455, "outcome": "H leaves", "after_fs": 38, "steps_calculated": 47, "highest_rise_Å": 3.37, "kinetic_energy_along_the_normal_eV": 0.21, "binding_that_remains_eV": 0.01, "spare_eV": 0.19, "gained_by_changes_of_spin_state_eV": 0.03, "drift_of_the_total_energy_%_of_the_kick": 0.2}, {"kick_eV": 7.332, "outcome": "H leaves", "after_fs": 11, "steps_calculated": 30, "highest_rise_Å": 2.64, "kinetic_energy_along_the_normal_eV": 2.19, "binding_that_remains_eV": 0.02, "spare_eV": 2.14, "gained_by_changes_of_spin_state_eV": 0.24, "drift_of_the_total_energy_%_of_the_kick": 0.4}], "the_slowest_flight_that_left": {"about": "In r²SCAN, after the kick of 5.455 eV. The rise, the kinetic energy and the pull are along the normal, for the centre of mass of the kicked atoms with any ligands that hung on them, less any that have broken away. Their moment is that within the PAW spheres, which hold only part of it.", "columns": ["fs", "rise_Å", "kinetic_energy_eV", "the_cell's_potential_energy_eV", "pull_back_eV_per_Å", "moment_μB"], "rows": [[1.8, 0.53, 3.29, 2.14, 5.39, 0.0], [4.46, 1.03, 1.01, 4.26, 2.83, 0.23], [10.15, 1.56, 0.26, 5.02, 0.33, 0.35], [16.85, 2.01, 0.22, 5.06, -0.01, 0.38], [24.91, 2.53, 0.22, 5.06, 0.01, 0.38], [33.11, 3.07, 0.22, 5.06, 0.01, 0.38]], "hardest_pull_eV_per_Å": 5.43, "at_a_rise_of_Å": 0.44, "as_H_comes_clear": {"angle_from_the_normal_deg": 32, "kinetic_energy_of_its_sideways_motion_eV": 0.08, "kinetic_energy_of_the_slab_eV": 0.13, "largest_move_of_an_atom_of_the_slab_Å": 0.11}}, "least_energy_of_a_particle_that_could_give_the_kick": {"about": "By the kinematics of one elastic head-on collision, from the r²SCAN threshold. They hold only for one direct hit from behind the atom, as by an electron that has crossed a thin foil, and aren't thresholds for a plasma's ions.", "an_ion_eV": {"He": 8.27, "Ne": 29.3, "Ar": 55.3, "Kr": 113.0, "Xe": 176.0}, "an_electron_keV": 2.44}, "tests_of_the_method": {"The frozen removal energy in r²SCAN on a shifted 2×2 mesh": {"eV": 5.02, "difference_eV": 0.0, "difference_%": 0.0}}, "structure": {"about": "In Å, with atoms counted from 0.", "cell": [[13.158, 0.0, 0.0], [-6.579, 11.395, 0.0], [0.0, 0.0, 22.3]], "symbols": ["Si", "Si", "Si", "Si", "Si", "Si", "Si", "Si", "Si", "N", "N", "N", "N", "N", "N", "N", "N", "N", "N", "N", "N", "Si", "Si", "Si", "Si", "Si", "Si", "Si", "Si", "Si", "N", "N", "N", "N", "N", "N", "N", "N", "N", "N", "N", "N", "Si", "Si", "Si", "Si", "Si", "Si", "Si", "Si", "Si", "N", "N", "N", "N", "N", "N", "N", "N", "N", "N", "N", "N", "Si", "Si", "Si", "Si", "Si", "Si", "Si", "Si", "Si", "N", "N", "N", "N", "N", "N", "N", "N", "N", "N", "N", "N", "Si", "Si", "Si", "Si", "Si", "Si", "Si", "Si", "Si", "N", "N", "N", "N", "N", "N", "N", "N", "N", "N", "N", "N", "H", "H", "H", "H", "H", "H", "H", "H", "H", "H", "H", "H", "H", "H", "H", "H", "H", "H", "H", "H", "H", "H", "H", "H", "H", "H", "H", "F", "F", "F", "F", "F", "F", "F", "F", "F"], "positions": [[1.52, 2.207, 3.197], [1.52, 9.804, 3.197], [8.099, 6.006, 3.197], [3.908, 4.011, 3.197], [10.487, 0.212, 3.197], [-2.672, 7.809, 3.197], [1.152, 5.177, 3.197], [7.731, 1.378, 3.197], [7.731, 8.975, 3.197], [2.193, 3.798, 3.197], [8.772, 0.0, 3.197], [-4.386, 7.597, 3.197], [-0.203, 9.989, 3.197], [6.376, 6.19, 3.197], [-0.203, 2.392, 3.197], [4.609, 2.426, 3.197], [4.609, 10.023, 3.197], [-1.97, 6.225, 3.197], [-4.406, 10.375, 3.197], [2.173, 6.577, 3.197], [8.752, 2.779, 3.197], [5.059, 1.591, 4.649], [5.059, 9.188, 4.649], [-1.52, 5.39, 4.649], [-3.908, 11.183, 4.649], [2.672, 7.384, 4.649], [9.251, 3.586, 4.649], [-1.152, 10.017, 4.649], [5.427, 6.218, 4.649], [-1.152, 2.42, 4.649], [4.386, 0.0, 4.649], [4.386, 7.597, 4.649], [-2.193, 3.798, 4.649], [0.203, 5.205, 4.649], [6.782, 1.406, 4.649], [6.782, 9.003, 4.649], [1.97, 1.372, 4.649], [1.97, 8.969, 4.649], [8.549, 5.171, 4.649], [4.406, 4.818, 4.649], [10.985, 1.02, 4.649], [-2.173, 8.617, 4.649], [1.51, 2.211, 6.091], [1.51, 9.808, 6.09], [8.089, 6.01, 6.09], [3.909, 4.0, 6.091], [10.489, 0.202, 6.091], [-2.669, 7.799, 6.09], [1.159, 5.184, 6.09], [7.739, 1.386, 6.09], [7.739, 8.983, 6.091], [2.193, 3.798, 6.103], [8.772, 0.0, 6.103], [-4.386, 7.597, 6.103], [-0.219, 9.982, 6.104], [6.36, 6.183, 6.105], [-0.219, 2.385, 6.105], [4.623, 2.416, 6.105], [4.623, 10.013, 6.104], [-1.956, 6.215, 6.104], [-4.404, 10.393, 6.105], [2.174, 6.594, 6.104], [8.753, 2.796, 6.104], [5.077, 1.589, 7.57], [5.076, 9.185, 7.57], [-1.503, 5.387, 7.57], [-3.914, 11.199, 7.57], [2.664, 7.4, 7.57], [9.243, 3.602, 7.57], [-1.162, 10.003, 7.57], [5.417, 6.204, 7.57], [-1.162, 2.406, 7.57], [4.386, 0.0, 7.677], [4.386, 7.597, 7.677], [-2.193, 3.798, 7.676], [0.214, 5.17, 7.536], [6.793, 1.371, 7.536], [6.793, 8.968, 7.536], [1.995, 1.399, 7.536], [1.995, 8.996, 7.536], [8.574, 5.198, 7.536], [4.37, 4.827, 7.536], [10.949, 1.028, 7.536], [-2.209, 8.625, 7.536], [1.546, 2.218, 8.98], [1.546, 9.815, 8.98], [8.124, 6.017, 8.98], [3.885, 4.028, 8.98], [10.465, 0.229, 8.98], [-2.694, 7.826, 8.98], [1.149, 5.149, 8.979], [7.728, 1.351, 8.979], [7.728, 8.948, 8.979], [2.193, 3.798, 9.135], [8.773, 0.0, 9.135], [-4.386, 7.597, 9.135], [-0.141, 9.947, 8.944], [6.438, 6.149, 8.944], [-0.141, 2.35, 8.944], [4.615, 2.501, 8.944], [4.615, 10.098, 8.944], [-1.965, 6.299, 8.944], [-4.475, 10.343, 8.944], [2.105, 6.545, 8.944], [8.684, 2.746, 8.944], [4.546, 1.866, 2.36], [4.546, 9.463, 2.36], [-2.033, 5.664, 2.36], [-3.89, 10.602, 2.359], [2.69, 6.803, 2.359], [9.268, 3.005, 2.359], [-0.657, 10.323, 2.36], [5.922, 6.525, 2.36], [-0.657, 2.727, 2.36], [1.971, 1.461, 2.0], [1.971, 9.058, 2.0], [8.55, 5.26, 2.0], [4.328, 4.775, 2.0], [10.907, 0.976, 2.0], [-2.251, 8.573, 2.0], [0.28, 5.159, 2.0], [6.859, 1.361, 2.0], [6.859, 8.958, 2.0], [4.643, 1.978, 9.814], [4.64, 9.573, 9.814], [-1.939, 5.775, 9.814], [-4.035, 10.629, 9.814], [2.547, 6.829, 9.813], [9.124, 3.032, 9.814], [-0.609, 10.185, 9.814], [5.971, 6.391, 9.813], [-0.608, 2.59, 9.813], [2.047, 1.398, 10.263], [2.047, 8.996, 10.263], [8.625, 5.197, 10.263], [4.343, 4.872, 10.263], [10.923, 1.074, 10.263], [-2.236, 8.67, 10.263], [0.192, 5.122, 10.264], [6.771, 1.324, 10.264], [6.771, 8.922, 10.264]], "held_atoms": [0, 1, 2, 3, 4, 5, 6, 7, 8, 9, 10, 11, 12, 13, 14, 15, 16, 17, 18, 19, 20, 21, 22, 23, 24, 25, 26, 27, 28, 29, 30, 31, 32, 33, 34, 35, 36, 37, 38, 39, 40, 41, 105, 106, 107, 108, 109, 110, 111, 112, 113, 114, 115, 116, 117, 118, 119, 120, 121, 122], "kicked_atoms": [123], "direction_of_the_kick": [0, 0, 1], "moves_of_over_0.2_Å_by_the_end_of_the_trial_at_5.455_eV": {"H 123": [-0.32, 1.54, 3.37]}}, "run_times": ["r²SCAN relaxation in VASP (141 atoms): 1,030 s on 32 vCPUs (AMD EPYC).", "single point in VASP (r²SCAN), 6 runs (140 to 141 atoms): 100 to 460 s each on 32 vCPUs (AMD EPYC).", "single points of a free atom or molecule in VASP, in several spin states (r²SCAN) (1 atoms): 19 s on 16 vCPUs (Intel Xeon).", "a leg of a r²SCAN trajectory in VASP, 3 runs (141 atoms): 2,177 to 3,050 s each on 32 vCPUs (AMD EPYC, Intel Xeon).", "single points in VASP (r²SCAN, r²SCAN+rVV10, PBEsol, RPBE), 2 runs (140 to 141 atoms): 120 to 281 s each on 32 vCPUs (AMD EPYC, Intel Xeon).", "single points of a free atom or molecule in VASP, in several spin states (r²SCAN, r²SCAN+rVV10, PBEsol, RPBE) (1 atoms): 44 s on 16 vCPUs (Intel Xeon).", "r²SCAN single point in VASP, with Bader's charges by critic2 (141 atoms): 157 s on 32 vCPUs (AMD EPYC).", "single points in VASP (r²SCAN, HSE06), 2 runs (140 to 141 atoms): 842 to 1,172 s each on 32 vCPUs (AMD EPYC, Intel Xeon).", "single points of a free atom or molecule in VASP, in several spin states (r²SCAN, HSE06) (1 atoms): 64 s on 16 vCPUs (AMD EPYC)."]}